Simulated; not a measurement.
{"step": "RhH(CO)* → RhH* + CO*", "face": "Rh(111)", "about": "Part of a network of reactions for the thermal atomic layer deposition of Rh on itself. The slab was cut from the crystal at rev-vdW-DF2's lattice (a = 3.811 Å), and is 6.6 Å thick, with its lowest 50% of atoms held. In rev-vdW-DF2's tests of this slab with Cl, CO and an adatom, a finer k-mesh than the energies' moved an energy of adsorption by up to 0.01 eV (0.6%), a wider cell (where the site was the same) by 0.04 eV (2.1%), and more held layers by 0.06 eV (3.0%), where the percentages are of those energies' mean size. The clean slab has no moment in rev-vdW-DF2, but r²SCAN+rVV10 has a magnetic state that is 3 meV an atom lower, which isn't used.", "method": "Plane-wave PAW DFT in our DFT code. rev-vdW-DF2 made the structures and vibrations, from starts that learned potentials proposed, and r²SCAN+rVV10, optB88-vdW and RPBE are single points on those structures. optB88-vdW is close kin to rev-vdW-DF2, so their agreement shows little, and RPBE has no dispersion, so it binds large fragments too weakly. A star marks what is adsorbed. Each fragment is alone in its cell on a clean face, where a film that grows is crowded and rough. Energies are electronic, with no zero-point energy unless they say so. The slab is Rh64, with its lowest 32 atoms held, in a cell of 1.01 nm² by 22.5 Å, with a dipole correction. Its k-mesh is 2×2 shifted for structures and 3×3 shifted for energies, which are extrapolated from a Gaussian smearing of 0.2 eV. Each energy had a search for lower electronic states. rev-vdW-DF2's also tested for a magnet, and the other methods have spin only where it found one. Wavenumbers are with the slab held still, so by the reduced mass the stretch of a bond to one of its atoms is too low, by up to about half where that atom is much the lighter. Reactants and products are each at their lowest found, and apart, from runs that aren't among those timed here. Atoms count as bonded within 1.22 times the sum of their covalent radii plus 0.1 Å, and hollows of different stacking aren't told apart.", "search": "The learned potential PET-MAD began 18 scans and 40 guesses with the bonds half made, and refined the lowest, which it also tried at 24 other places. Another learned potential climbed from 32 copies of the lowest tops. DFT tried 3 of the lowest paths, and a lower one may exist. Moves between sites and conformers are taken to be faster than the step. One calculator jumped between all these structures, which is the likely cause of any warning on its trajectory's energy.", "known_errors": ["Against 15 barriers of small molecules on Ru, Rh, Ir and NiAl, derived from measurements (three are those of functionals that match molecular beams, one of them RPBE), the mean absolute error was 0.41 eV (46% of the mean size) in rev-vdW-DF2, 0.50 (55%) in r²SCAN+rVV10, 0.35 (39%) in optB88-vdW and 0.16 (18%) in RPBE. On average rev-vdW-DF2 put the 7 from the gas 0.56 eV (77%) too low, the 5 splittings on the surface 0.29 eV (31%) too low and the 3 recombinations 0.28 eV (22%) too high. In rev-vdW-DF2, 29 differences between them of over 0.2 eV (0.87 on average) were 58% off, and 86% had the right sign. So rev-vdW-DF2 missed our pass mark (0.2 eV and 25%, with differences under 50% off and 85% right in sign). RPBE met it. Trends between faces are barely tested. No measured case had a halogen, a precursor or a large ligand, or was on Mo or a silicide.", "In all 26 whole reactions that were checked against tabulated enthalpies (of metal halides, carbonyls and RuO₄), all four methods put the way from the gaseous precursor to the film too far uphill, by a mean 1.6 to 1.9 eV a molecule (47% to 57% of the mean size). Their spread doesn't show this error, and how it's shared among the steps is unknown.", "A random 162 steps were searched again on PET-MAD alone, about three times as hard and from another seed. In rev-vdW-DF2 its top was over 0.1 eV lower (about 14% of a typical barrier) in 24, and that much higher in 11. Only 10 of the lower ones were converged saddles that lead to the products, and those were at most 0.5 eV lower.", "As a test of the program alone, VASP made r²SCAN+rVV10 single points on the same structures for 1099 steps of smaller fragments without spin. Its barriers differed from our DFT code's by a mean 0.004 eV (0.6% of their mean size), and by at most 0.03."], "outcome": "The top is a saddle that was converged on DFT's forces, with a negative curvature along its mode. DFT relaxations from its two sides gave the structures before and after it. Those could stop at 0.05 eV/Å, so either may be a shelf and no true minimum.", "top_above_the_reactants_eV": {"rev-vdW-DF2": 0.27, "r²SCAN+rVV10": 0.36, "optB88-vdW": 0.26, "RPBE": 0.19, "range": "0.17 eV, 63% of their mean size (0.10 eV without RPBE)"}, "reaction_energy_eV": {"rev-vdW-DF2": 0.13, "r²SCAN+rVV10": 0.22, "optB88-vdW": 0.1, "RPBE": -0.01, "range": "0.23 eV, 200% of their mean size (0.12 eV without RPBE)", "signs": "too near zero to tell"}, "rates": {"about": "By transition-state theory, at kT/h over the highest in free energy of the top and the two sides, with no tunnelling, diffusion or count of equivalent paths. Where two fragments meet, a constant is per site, and is to be multiplied by both coverages. The adsorbate's atoms vibrate harmonically on a rigid slab, with imaginary modes and those under 50 cm⁻¹ raised to that, which understates the entropy of what is loosely bound.", "°C": [200, 300, 400], "forward": {"rev-vdW-DF2_zero_point_change_to_the_top_eV": -0.05, "rev-vdW-DF2_prefactor_over_the_top_at_300_°C_per_s": "8.3e+12", "log10_rate_constant_per_s": {"rev-vdW-DF2": [10.5, 11.0, 11.3], "r²SCAN+rVV10": [9.5, 10.2, 10.6], "optB88-vdW": [10.6, 11.1, 11.4], "RPBE": [11.4, 11.7, 11.9], "range": [1.9, 1.5, 1.3], "range_without_RPBE": [1.1, 0.9, 0.8]}}, "backward": {"rev-vdW-DF2_zero_point_change_to_the_top_eV": -0.03, "rev-vdW-DF2_prefactor_over_the_top_at_300_°C_per_s": "2.4e+12", "log10_rate_constant_per_s": {"rev-vdW-DF2": [11.2, 11.4, 11.6], "r²SCAN+rVV10": [11.2, 11.4, 11.6], "optB88-vdW": [11.0, 11.3, 11.5], "RPBE": [10.5, 10.9, 11.1], "range": [0.7, 0.5, 0.5], "range_without_RPBE": [0.2, 0.1, 0.1]}}}, "in_rev-vdW-DF2": {"apart": {"RhH(CO)*": "Rh to 3 Rh; C to 3 Rh; H to 1 Rh", "RhH*": "Rh to 3 Rh; H to 1 Rh", "CO*": "C to 3 Rh"}, "along_the_path": {"before": {"eV_against_the_top_on_the_structures_mesh": -0.26, "parting_Rh1–O3_Å": 2.2, "bonded": "Rh to 3 Rh; C to 3 Rh; H to 1 Rh"}, "top": {"eV_against_the_top_on_the_structures_mesh": 0.0, "parting_Rh1–O3_Å": 3.16, "bonded": "Rh to 4 Rh; C to 3 Rh; H to 1 Rh"}, "after": {"eV_against_the_top_on_the_structures_mesh": -0.14, "parting_Rh1–O3_Å": 3.91, "bonded": "Rh to 3 Rh; C to 3 Rh; H to 1 Rh"}}, "at_the_top": {"bonds_to_the_slab_Å": {"Rh1–Rh(s)": [2.43, 2.51, 2.85, 3.12], "C2–Rh(s)": [2.05, 2.06, 2.1], "H4–Rh(s)": [1.88]}, "own_bonds_Å": {"C2–O3": 1.2, "Rh1–H4": 1.67}, "bader_charge_e": -0.37, "bader_charges_e": {"Rh1": 0.13, "C2": 0.68, "O3": -1.07, "H4": -0.11}, "work_function_eV": {"clean": 5.43, "with_it": 5.34}, "d_band_centre_of_the_bonded_atoms_when_clean_eV": -1.77, "largest_move_of_a_slab_atom_Å": 0.13, "wavenumbers_cm-1": "56i 98 131 154 170 251 299 333 356 783 1297 1663", "structure_Å": "Rh1 0.00 0.00 1.99; C2 -1.24 2.95 1.41; O3 -1.26 2.83 2.61; H4 0.62 -1.50 1.60; Rh(s) 1.52 -0.16 0.00; Rh(s) 0.12 2.13 0.11; Rh(s) 0.08 -2.46 0.08; Rh(s) -1.36 -0.18 -0.01; Rh(s) -1.26 4.53 0.10; Rh(s) -2.66 2.18 0.06"}}, "notes_on_the_results": {"doubts": ["RhH(CO)* has a ligand that touches its Rh only by another atom than the usual C, which is 2.58 Å away."]}, "run_times": ["a search for a fragment's poses with the learned potential PET-MAD (68 atoms): 369 s on 16 vCPUs (AMD EPYC).", "a search for a step's saddles with the learned potential PET-MAD (68 atoms): 528 s on 16 vCPUs (AMD EPYC).", "rev-vdW-DF2 search for a saddle and its ends in our DFT code, with the learned potential PET-MAD choosing the steps, 2 runs (68 atoms): 516 to 692 s each on 16 vCPUs (AMD EPYC).", "rev-vdW-DF2 relaxation of a slab in our DFT code (64 atoms): 27 s on 16 vCPUs (AMD EPYC).", "rev-vdW-DF2 single point on a slab in our DFT code, with a search for lower electronic states, 3 runs (64 to 68 atoms): 21 to 433 s each on 16 vCPUs (AMD EPYC).", "r²SCAN+rVV10 single point on a slab in our DFT code, with a search for lower electronic states, 2 runs (64 to 68 atoms): 103 to 195 s each on 16 vCPUs (AMD EPYC).", "optB88-vdW single point on a slab in our DFT code, with a search for lower electronic states, 2 runs (64 to 68 atoms): 43 to 76 s each on 16 vCPUs (AMD EPYC).", "RPBE single point on a slab in our DFT code, with a search for lower electronic states, 2 runs (64 to 68 atoms): 26 to 58 s each on 16 vCPUs (AMD EPYC).", "searches for saddles and their ends with a learned potential, and not DFT (68 atoms): 20 s on one shared H100.", "rev-vdW-DF2 force constants of an adsorbate by finite differences in our DFT code (68 atoms): 493 s on 16 vCPUs (AMD EPYC)."]}